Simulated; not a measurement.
{"formula": "Sc6O", "space_group": "P-31m", "property": "surface energy and work function", "of": {"face": "(0 0 0 1)", "termination": "3 Sc, with O at 1.32 Å beneath it as cut"}, "method": {"name": "r²SCAN on a slab", "program": "dft", "known_error": "In our r²SCAN tests on four faces of Fe and Ni, work functions were 0.25 to 1.0 eV too low, and Fe's mean surface energy matched measurement; other magnets' are untested."}, "notes": ["The slab was started in the crystal's magnetic order, and no other was tried at the face.", "The surface stress is rough: in our test on one face of a metal, it went from 0.8 to 1.9 N/m with the mesh and the thickness.", "The cut breaks 32.5 Sc–Sc (3.22 to 3.32 Å) bonds per nm², for the two new faces together.", "The slab is bare and stoichiometric. A learned potential (PET-OMat) chose its cut and starting positions, from which r²SCAN relaxed it. A reconstruction may have been missed, and no other thickness was tried.", "The remaining notes are on the crystal's structure and ground state.", "r²SCAN can give a metal moments that are too large, or that the real one lacks, and can choose the wrong order."], "values": {"surface_energy_J_per_m2": 1.36, "work_function_eV": 3.79, "tensile_surface_stress_averaged_over_directions_N_per_m": 1.0, "outer_atoms_move_out_from_slab_middle_A": {"Sc": -0.01}}, "structure": {"cell": {"a": 5.653, "c": 5.287}, "sites": [["Sc", "6k", 0.3229, 0, 0.2492], ["O", "1a", 0, 0, 0]], "relaxed_in": "r²SCAN", "starting_structure": "a calculated one, made by putting other elements into a structure from the Materials Project or the Crystallography Open Database and relaxing it with the learned potential PET-OMat", "slab": {"atoms": 14, "thickness_A": 10.6, "surface_cell": {"a": 5.65, "b": 5.65, "gamma": 120.0}}}, "ground_state": {"method": "r²SCAN", "program": "dft", "energy_above_hull_meV_per_atom": 17, "magnetic_order": "antiferromagnetic"}, "notes_on_the_results": {"notes": ["Another cut of this face gives 1.28 J/m²."]}, "run_times": {"this_property": ["The learned potential PET-OMat, first guess at the structure, which DFT may not use (14 atoms): 9 s on 4 vCPUs (AMD EPYC).", "The learned potential PET-OMat, screening and relaxations of candidate slabs, 4 runs: from 39 s (at most 96 atoms, 1 face) to 3.1 min (at most 96 atoms, 12 faces) on 16 vCPUs (AMD EPYC), summing to 7.6 min.", "r²SCAN relaxation in a fixed cell, 4 runs (spin-polarised, cell with vacuum): from 36 s (14 atoms, 49 k-points, 5 steps) to 5.7 min (70 atoms, 16 k-points, 5 steps) on 16 vCPUs (AMD EPYC), summing to 13 min.", "r²SCAN single point, 8 runs (spin-polarised): from 23 s (14 atoms, 100 k-points, cell with vacuum) to 5.5 min (70 atoms, 30 k-points, cell with vacuum) on 16 vCPUs (AMD EPYC), summing to 21 min.", "Together these used 11 vCPU-hours.", "These runs were for 4 cuts of its faces together."]}}